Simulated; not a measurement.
{"formula": "Rb3KNp2Te6", "space_group": "C2/m", "property": "refractive index and optical absorption", "method": {"name": "r²SCAN+rVV10 by independent particles, moved to HSE06's gap, without excitons, local fields, phonons or spin–orbit coupling", "program": "dft", "known_error": "We have no test on magnets, and in our tests on 54 other crystals with direct gaps over 1.2 eV, it missed the refractive index measured below the gap by 3% on average."}, "notes": ["Spin–orbit coupling, which is left out, splits a partly filled f shell, and may change the gap and this spectrum markedly.", "The onsets share the error of HSE06's gap. We have no test on such magnets, and in our tests on four magnetic dioxides of actinides HSE06 missed the measured gap by 0.3 eV on average.", "The remaining notes are on the crystal's structure and ground state.", "A partly filled 5f shell has several states in r²SCAN, and a calculation can end in one that is up to 0.1 eV per atom above the lowest, with another gap and another ranking of the magnetic orders.", "The ground state's moments on neptunium are the spins alone, without the orbital moments that spin–orbit coupling brings. The real moments on neptunium, and their order, may be quite different, or they may vanish.", "With moments on an open 5f shell, the gap in r²SCAN+rVV10 was typically one to two thirds of HSE06's in our tests, both without spin–orbit coupling, which may narrow them.", "With spin–orbit coupling a gap in r²SCAN+rVV10 is usually too narrow, so it needn't be nearer the real one than the gap without.", "r²SCAN+rVV10 can choose the wrong magnetic order, or give one to a crystal that really has none."], "caution": "Some of these results are doubtful; see the notes after them.", "values": {"refractive_index_at_long_wavelengths": 2.53, "electronic_permittivity": 6.38, "refractive_index_at_589_nm": 2.71, "refractive_index_at_589_nm_by_polarisation": {"at 7° from c": 2.43, "nearly perpendicular to the bc plane": 2.76, "at 7° from b": 2.95}, "birefringence_at_long_wavelengths": 0.342, "birefringence_at_589_nm": 0.521, "abbe_number": null, "onset_of_direct_absorption_at_1_per_μm_eV": 1.22, "onset_above_band_gap_eV": 0.2, "onset_of_direct_absorption_at_10_per_μm_eV": 1.86, "direct_absorption_at_589_nm_per_μm": 11, "efficiency_of_an_ideal_solar_cell_0.5_μm_thick_by_direct_absorption_percent": 26.5}, "structure": {"cell": {"a": 21.335, "b": 4.616, "c": 10.088, "beta": 106.91}, "sites": [["Rb", "2a", 0, 0, 0], ["Rb", "4i", 0.3461, 0, 0.6654], ["K", "2c", 0, 0, 0.5], ["Np", "4i", 0.3314, 0, 0.1668], ["Te", "4i", 0.1731, 0, 0.633], ["Te", "4i", 0.1785, 0, 0.0531], ["Te", "4i", 0.4741, 0, 0.2403]], "relaxed_in": "r²SCAN+rVV10", "starting_structure": "a calculated one from the Alexandria database"}, "ground_state": {"method": "r²SCAN+rVV10", "program": "dft", "energy_above_hull_meV_per_atom": 58, "magnetic_order": "antiferromagnetic"}, "notes_on_the_results": {"notes": ["Every transition is moved up by 0.52 eV, which makes the least direct gap 1.04 eV, as in HSE06. That is also its band gap, to within 0.02 eV.", "The transition across r²SCAN+rVV10's least direct gap is forbidden or nearly so: its Kane energy 2|p|²/m is under 0.01 eV. The first transition at that point whose mean Kane energy is 1 eV or more lies 2.29 eV higher.", "Some polarisation reaches 1 per μm at 1.20 eV, and at 1.41 eV all of them do, a spread of 0.20 eV. The first polarisation lies at 47° from a and the last at 24° from c, 82° apart.", "Up to 8 eV, the mean ε₂, smoothed by 0.1 eV, has peaks of 5.8 at 4.0 eV and 6.0 at 6.9 eV.", "Light of 589 nm lies above the direct gap, so the index there is the real part of a complex one, which we haven't tested and which can change fast with the wavelength. The mean index rises by 0.0147 from 656 to 486 nm, for an Abbe number of 115.8, which doesn't count, since the crystal absorbs at or near those wavelengths.", "Sunlight (AM1.5G) offers 46.8 mA/cm² above the band gap of 1.03 eV, of which a film 500 nm thick on a mirror, with no reflection at its front, absorbs 39.4. With only the radiative loss of a perfect absorber with that gap, a film's efficiency would be 26.5%. That is as uncertain as the absorption near the edge.", "The shift exceeds the gap that it corrects, so the strength of the absorption near the edge is uncertain. Where that absorption is strong, the index is uncertain too, even at long wavelengths. In a magnet one shift for all transitions is crude, and those within an ion's own shell, which colour many such crystals, are missing. Its magnetic order, with its orbitals, has less symmetry than the given structure, and so adds to any difference between polarisations. Domains, or warmth, would average that part out. With Np, spin–orbit coupling could lower the edge by anything from almost nothing to about 1.2 eV, and no value from this spectrum is corrected for that. If p, d or f levels of Np and Te form a band edge, spin–orbit coupling mixes them, which can brighten a weak or forbidden transition, though not one that parity forbids, and can shrink the spread between polarisations. r²SCAN+rVV10 misplaces the f levels of Np, so the transitions from or to them are unreliable.", "The remaining notes are on the crystal's structure and ground state.", "Against the structure on which the magnetic orders were first compared, the lowest one's relaxation strains the crystal by up to 1.4%.", "The ground state's band edges weren't searched for again with spin–orbit coupling, so its gap with that may be too wide."]}, "run_times": {"this_property": ["HSE06 single point with band energies, with its SCF unconverged, 2 runs (24 atoms, 6 k-points, bands at 6 k-points, spin-polarised): 2.5 to 6.1 min each on 32 vCPUs (Intel Xeon).", "PBEsol+U single point, with its SCF unconverged (24 atoms, 4 k-points, spin-polarised): 3.6 min on 4 vCPUs (Intel Xeon).", "PBEsol+U single point (24 atoms, 4 k-points, spin-polarised): 4.0 min on 16 vCPUs (Intel Xeon).", "PBEsol+U single point (24 atoms, 4 k-points, spin-polarised): 60 s on 4 vCPUs (Intel Xeon).", "PBEsol+U search for the lowest filling of the orbitals (24 atoms, 4 k-points, spin-polarised, light settings): 4.5 min on 16 vCPUs (Intel Xeon).", "HSE06 single point with band energies (24 atoms, 6 k-points, bands at 6 k-points, spin-polarised): 56 min on 32 vCPUs (Intel Xeon).", "r²SCAN+rVV10 single point with independent-particle optics (24 atoms, 96 k-points, 206 empty bands, k·p interpolation between the k-points, spin-polarised): 2.4 h on 32 vCPUs (Intel Xeon).", "r²SCAN+rVV10 single point with independent-particle optics (24 atoms, 96 k-points, 1 k-point for the optics, 90 empty bands, spin-polarised): 13 min on 16 vCPUs (Intel Xeon).", "Together these used 118 vCPU-hours."]}}